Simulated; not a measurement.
{"formula": "SrPd3Ga5", "space_group": "Cmcm", "property": "orbital make-up of the electronic states", "method": {"name": "r²SCAN, with Löwdin's projections of the states", "program": "our DFT code", "known_error": "In our tests on 61 crystals, our DFT code and VASP agreed within 0.05 eV on a centre and 1 point on a share nine times in ten, but another choice of orbitals often changes a share by 10 to 60% of itself, and typically moves a centre by 0.1 eV, or by 0.3 for an early metal's d and 0.7 for a metal's p."}, "notes": ["Our DFT code projects the states on free atoms' orbitals, made orthogonal by Löwdin's method, and our own script averages over energy, so counts and shares are approximate.", "A shell's centre is the mean energy of the middle 80% of its filled states, over all its element's atoms, and its marks are the means around their 10% and 90% points. Its count includes its share of the bonds, so a formally empty shell has one too.", "Energies are from the Fermi level, and states are counted down to −12 eV, or −17 for Ga 4s and Ga 4p. A shell may have gaps between its marks, so its centre is a mean and needn't be a level. Weight in a distant band can pull a mark far out, and the centre too.", "Densities of states are of both spins, and are converged to about 5%, except beside narrow peaks and in dips. Those at the Fermi level are averaged over about 0.1 eV, so beside a steep edge they take in its tail.", "The rest of the states lies in shells that aren't named, such as most elements' outer s, or in no orbital, as between the atoms. Most metals' empty p shells aren't projected on, so their neighbours' counts and shares take in part of that weight.", "The empty d shell of Sr is projected on for the shares, and not for the counts.", "The d shell of Sr is wide enough to take in part of the neighbours' states, so its weight at the Fermi level can be too high."], "values": {"filled_shells": {"Pd 4d": {"electrons_per_atom": 9.3, "centre_eV": -3.61, "lower_mark_eV": -5.3, "upper_mark_eV": -2.2}, "Ga 4s": {"electrons_per_atom": 1.1, "centre_eV": -6.62, "lower_mark_eV": -9.7, "upper_mark_eV": -1.4}, "Ga 4p": {"electrons_per_atom": 2.2, "centre_eV": -3.51, "lower_mark_eV": -8.0, "upper_mark_eV": -0.6}}, "states_at_the_fermi_level_per_eV_per_atom": 0.34, "mean_states_per_eV_per_atom_in_ranges_from_the_fermi_level": {"−1.5 to 0 eV": 0.42, "−0.3 to 0 eV": 0.36, "0 to 0.3 eV": 0.33, "0 to 1.5 eV": 0.3}, "shares_at_the_fermi_level_percent": {"Ga 4p": 53, "Pd 4d": 19, "Sr 4d": 11, "Ga 4s": 10, "the rest": 7}, "states_at_the_fermi_level_per_eV_per_atom_of_its_element": {"Sr 4d": 0.32, "Pd 4d": 0.19, "Ga 4s": 0.061, "Ga 4p": 0.32}}, "structure": {"cell": {"a": 4.138, "b": 12.847, "c": 12.78}, "sites": [["Sr", "4c", 0, 0.1582, 0.25], ["Pd", "4c", 0, 0.8657, 0.25], ["Pd", "8f", 0, 0.3944, 0.5427], ["Ga", "4a", 0, 0, 0], ["Ga", "8f", 0, 0.2025, 0.56], ["Ga", "8f", 0, 0.4379, 0.1522]], "relaxed_in": "r²SCAN", "starting_structure": "a calculated one from the Alexandria database"}, "ground_state": {"method": "r²SCAN", "program": "our DFT code", "energy_above_hull_meV_per_atom": 78, "magnetic_order": "none"}, "notes_on_the_results": {"notes": ["Within 1.5 eV of the Fermi level the density of states, per eV and atom and averaged over about 0.1 eV, is highest (0.46) at −0.95 eV. Within 1.5 eV of the Fermi level it is lowest (0.22) at the upper end of that range."]}, "run_times": {"this_property": ["Our DFT code, r²SCAN single point with density of states, 2 runs (18 atoms, 243 k-points, 1,734-point k-mesh for the density of states): 3.3 to 3.7 min each on 16 vCPUs (Intel Xeon).", "Of these, the runs added for the analysis of the shells (methods run: r²SCAN) used 60 vCPU-minutes.", "Of these, the runs added for the analysis of the Fermi level (methods run: r²SCAN) used 52 vCPU-minutes.", "A calculation may also rest on runs that weren't added for it."]}}